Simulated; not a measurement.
{"formula": "TbCo2Ge2", "space_group": "I4/mmm", "property": "optical response and colour of a metal", "method": {"name": "r²SCAN", "program": "our DFT code", "known_error": "In our tests on 21 metals, its reflectance near 633 nm missed the measured one by 4 percentage points in the median, but by 19 to 28 in copper, TiN and AuAl₂, and in an earlier test by 38 in VN."}, "notes": ["The spectrum is that of independent particles, without local fields or spin–orbit coupling. The free electrons' damping isn't calculated, but taken as 0.1 eV. The transitions between bands are smeared by 0.1 eV, and their lifetimes, which would smooth peaks and dips, are left out.", "A reflectance is a flat surface's at normal incidence, and the colour is that of its mirror reflection in daylight. They and ε are means over polarisations. The film is free-standing and has that mean ε, and the sunlight is AM1.5G. The sphere is far smaller than the wavelength, and a value for a range is a mean over photon energy.", "These are the figures of the magnetic order that is given, and can change much with that order. The plasma energy and colour can be far off if the moments are false. Its magnetic order, with its orbitals, has less symmetry than the structure, and so adds to any difference between polarisations. Domains, or warmth, would average that part out. The 4f electrons of Tb are held in the core, so every transition from or to them is missing.", "The lowest plasmon is taken as the first energy at which ε₁ rises through zero with an ε₂ under 2, or under 5 if that zero is sharp. The strongest peak of energy loss can lie far higher. Over 8 eV ε₁ often grazes zero, so the plasmon can be many eV wide, and another zero could have counted. Its energy hasn't been tested against measurement.", "The remaining notes are on the crystal's structure and ground state.", "Tb is calculated as trivalent, with its 4f electrons held in the core, so their moment and levels are left out. Its PAW file is pslibrary's, regenerated with an added f projector that was set by agreement with VASP.", "r²SCAN can give a metal moments that are too large, or that the real one lacks, and can choose the wrong order."], "caution": "The crystal's structure or ground state is in some doubt; see the notes after the results.", "values": {"unscreened_plasma_energy_of_free_electrons_eV": 3.55, "polarisation_of_plasmon_and_onset": "along c", "lowest_plasmon_eV": 17.79, "interband_onset_eV": null, "reflectance_percent": {"450 nm": 42, "550 nm": 42, "633 nm": 44, "650 nm": 45}, "permittivity_at_633_nm": {"ε1": 2.3, "ε2": 14}, "interband_ε2": {"0.5 eV": 56, "0.75 eV": 29, "1 eV": 22, "1.25 eV": 18, "1.5 eV": 13, "2 eV": 13, "3 eV": 11, "5 eV": 9.3}, "colour_CIELAB": {"L*": 71, "a*": 2, "b*": 0, "C*": 2}, "sunlight_absorbed_by_an_opaque_piece_percent": 48, "daylight_through_a_10_nm_film_percent": 35, "width_of_hyperbolic_range_eV": null, "absorption_of_a_small_sphere_in_water_um2_per_um3": {"400 to 700 nm": 17, "700 to 1350 nm": 8.3}, "mean_interband_ε2_from_800_to_2500_nm": 24}, "structure": {"cell": {"a": 4.008, "c": 9.843}, "sites": [["Tb", "2a", 0, 0, 0], ["Co", "4d", 0, 0.5, 0.25], ["Ge", "4e", 0, 0, 0.3693]], "relaxed_in": "r²SCAN", "starting_structure": "a measured one from the Crystallography Open Database"}, "ground_state": {"method": "r²SCAN", "program": "our DFT code", "energy_above_hull_meV_per_atom": 0, "magnetic_order_without_4f_moments": "antiferromagnetic"}, "notes_on_the_results": {"notes": ["The free electrons' plasma energy is 3.55 eV (3.2 across c and 4.2 along c). The plasmon is given for light polarised along c, where the crystal conducts best. That polarisation's ε₁ first rises through zero at 1.65 eV, but with an ε₂ of 9.6 that is too damped to count as a plasmon. The lowest zero that is sharp, or has little loss, is the plasmon at 17.79 eV.", "For light polarised along c, the ε₂ of the transitions between bands is already over 1 at 0.3 eV, the lowest energy that is looked at, so no onset is given. A clear window, in which it stays under 1 just above the plasmon, is looked for only where the plasmon lies under 5 eV.", "At 633 nm, depending on the polarisation, the reflectance runs from 40 to 50%, a contrast of 9 points by the unrounded values.", "The absorption of a small sphere of it in water has no strong, clear peak between 0.5 and 5 eV, but rises to 41 μm² per μm³ by 5 eV. The sphere's plasmon needs ε₁ near −3.5 and a small ε₂.", "From 0.55 eV to 1.65 eV, ε₁ is negative for one polarisation and positive for another, and that is the widest of several such stretches. But to count as hyperbolic it has to be larger in size than ε₂ in both, and no such range is 0.05 eV wide. Within that stretch it comes nearest at 0.88 eV, where ε is −3.5 + 28i across c and −35 + 22i along c.", "The order of its spins splits polarisations that the structure makes alike, so its contrast between polarisations and any hyperbolic range may owe something to that order, and aren't given as values.", "The remaining notes are on the crystal's structure and ground state.", "In its magnetic order, a distortion strains the crystal by up to 1.1%, which is averaged out in the structure that is given."]}, "run_times": {"this_property": ["Our DFT code, r²SCAN single point with independent-particle optics (10 atoms, 600 k-points, 78 empty bands, spin-polarised): 54 min on 16 vCPUs (AMD EPYC)."]}}